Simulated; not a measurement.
{"material": "amorphous Hf₀.₇Al₀.₃O₁.₈₅ on GaAs", "family": "amorphous insulators on silicon, germanium and other cubic channels", "design": {"channel": "GaAs", "host": "Hf", "guest": "Al", "share": 0.3, "nitrogen": 0}, "what": "one periodic stack of amorphous Hf₀.₇Al₀.₃O₁.₈₅ and GaAs(001), with two interfaces", "formula": "Al14Ga48Hf33As40O99", "method": "A stack is periodic, with two abrupt interfaces on GaAs(001), and has no native oxide, interlayer, hydrogen or fixed charge. Both of the channel's faces end in Ga. The insulator has just enough extra anions to take the electrons of the faces' cut bonds. The insulator was melted and quenched between the faces by the learned potential PET-MAD, with every mass set to 25 u, under restraints that keep the channel whole, its back bonds free of anions, the anions apart and the film unpolarised. Then r²SCAN relaxed it for up to about eight steps at one k-point, with the channel's inner planes held, and lined up the two sides by the potentials at their atoms. The insulator's edges are medians over 6 cells of the glass alone, which PET-MAD quenched and r²SCAN relaxed. They are from PBE0 with 1/ε∞ of exact exchange, in one snapshot of PET-MAD's zero-point and 300 K vibrations. The channel's edges are HSE06's at r²SCAN's lattice, with the valence edge raised as spin–orbit coupling raises r²SCAN's. The code is our DFT code, but for the channel's lattice and spin–orbit shift and the glass's ε∞, which are VASP's.", "check_against_measurements": {"summary": "This method failed its check, against internal photoemission from one group on 12 channels and photoemission from seven groups on silicon. Between channels, a change in the insulator's conduction edge over the channel's valence edge was 0.68 eV off (root mean square), where 0.5 was allowed and predicting no change gives 0.70. A change of insulator was 0.69 eV off for electrons, against 0.64, and 0.87 for holes, against 0.92. Without silica, both were about twice as far off as predicting no change. Against internal photoemission, the conduction edges of insulators other than silica lay 0.5 eV too low on silicon, on average, and 0.5 eV too high on germanium. Barriers for holes were 0.7 eV too high on average, and Al₂O₃'s and HfO₂'s on silicon 0.9 to 2.3 eV too high. Nine of the alloy channels weren't compared, SiGe among them. The channel's gap, which the barrier for electrons subtracts, is unchecked, as are the density, the permittivity and the bonds.", "properties": {}}, "caveats": ["The potential feels no long-range field, and it sets where the ions near the interface end up, and so the interface's dipole. Melting eight pairs again in r²SCAN moved their mean barriers by up to 0.7 eV, and the standard errors leave that out.", "A stack has a gap if r²SCAN gives it over 0.3 eV at its one k-point. The others are averaged in, and the mean is unsound if they are the majority.", "By our own rule, a cell is partly crystallised if its cations' strongest Bragg peak is over half a perfect crystal's. Glassy ones have 0.15 to 0.4 of it, and some lie between.", "The hybrid's gaps of these glasses can miss those of real films by about 2 eV either way. Silica's is 9.9 eV against a measured 8.9 (Afanas'ev and Stesmans, 2000)."], "this_stack": {"electron_barrier_ev": 2.457, "hole_barrier_ev": 2.688, "r2scan_gap_at_one_k_point_ev": 1.761}, "mean_of_all_stacks": {"electron_barrier_ev": 2.149, "hole_barrier_ev": 2.997, "percent_with_a_gap": 100.0}, "partly_crystallised": false, "strongest_bragg_peak_of_the_cations": 0.212, "mean_atom_of_the_channel_faces": {"bonds_to_insulator_anions": 2.062, "bonds_to_insulator_cations": 0.312, "bonds_along_the_face": 0.0, "share_with_under_four_bonds": 0.062}, "largest_force_left_ev_angstrom": 0.098, "quench_ps": 13.8, "structure_from_learned_potential": {"lattice_angstrom": [[11.336, 0.0, 0.0], [0.0, 11.336, 0.0], [0.0, 0.0, 31.274]], "sites_fractional": [["Ga", 0.0271, 0.0126, 0.4464], ["Ga", 0.2524, 0.2206, 0.4604], ["Ga", 0.9645, 0.4609, 0.4449], ["Ga", 0.2733, 0.7646, 0.4625], ["Ga", 0.4829, 0.9909, 0.4534], ["Ga", 0.7502, 0.2717, 0.451], ["Ga", 0.5168, 0.5338, 0.4516], ["Ga", 0.7279, 0.7385, 0.45], ["As", 0.1345, 0.3667, 0.4134], ["As", 0.3729, 0.122, 0.4064], ["As", 0.1342, 0.8643, 0.4093], ["As", 0.3713, 0.634, 0.4096], ["As", 0.6162, 0.3816, 0.4065], ["As", 0.8708, 0.1267, 0.4097], ["As", 0.6195, 0.8775, 0.4073], ["As", 0.8741, 0.6263, 0.4083], ["Ga", 0.0015, 0.2502, 0.3639], ["Ga", 0.2504, 0.996, 0.3622], ["Ga", 0.0019, 0.7496, 0.3629], ["Ga", 0.2487, 0.4999, 0.3647], ["Ga", 0.4972, 0.2489, 0.3621], ["Ga", 0.7488, 0.9998, 0.3631], ["Ga", 0.4982, 0.7523, 0.3621], ["Ga", 0.7492, 0.5006, 0.3617], ["As", 0.125, 0.125, 0.3172], ["As", 0.375, 0.375, 0.3172], ["As", 0.125, 0.625, 0.3172], ["As", 0.375, 0.875, 0.3172], ["As", 0.625, 0.125, 0.3172], ["As", 0.875, 0.375, 0.3172], ["As", 0.625, 0.625, 0.3172], ["As", 0.875, 0.875, 0.3172], ["Ga", 0.0, 0.0, 0.2719], ["Ga", 0.25, 0.25, 0.2719], ["Ga", 0.0, 0.5, 0.2719], ["Ga", 0.25, 0.75, 0.2719], ["Ga", 0.5, 0.0, 0.2719], ["Ga", 0.75, 0.25, 0.2719], ["Ga", 0.5, 0.5, 0.2719], ["Ga", 0.75, 0.75, 0.2719], ["As", 0.125, 0.375, 0.2266], ["As", 0.375, 0.125, 0.2266], ["As", 0.125, 0.875, 0.2266], ["As", 0.375, 0.625, 0.2266], ["As", 0.625, 0.375, 0.2266], ["As", 0.875, 0.125, 0.2266], ["As", 0.625, 0.875, 0.2266], ["As", 0.875, 0.625, 0.2266], ["Ga", 0.0, 0.25, 0.1812], ["Ga", 0.25, 0.0, 0.1812], ["Ga", 0.0, 0.75, 0.1812], ["Ga", 0.25, 0.5, 0.1812], ["Ga", 0.5, 0.25, 0.1812], ["Ga", 0.75, 0.0, 0.1812], ["Ga", 0.5, 0.75, 0.1812], ["Ga", 0.75, 0.5, 0.1812], ["As", 0.125, 0.125, 0.1359], ["As", 0.375, 0.375, 0.1359], ["As", 0.125, 0.625, 0.1359], ["As", 0.375, 0.875, 0.1359], ["As", 0.625, 0.125, 0.1359], ["As", 0.875, 0.375, 0.1359], ["As", 0.625, 0.625, 0.1359], ["As", 0.875, 0.875, 0.1359], ["Ga", 0.9934, 0.004, 0.0903], ["Ga", 0.2484, 0.2563, 0.0899], ["Ga", 0.9915, 0.5062, 0.0894], ["Ga", 0.2545, 0.7492, 0.0904], ["Ga", 0.4957, 0.0045, 0.0869], ["Ga", 0.7558, 0.2491, 0.0914], ["Ga", 0.499, 0.4997, 0.0895], ["Ga", 0.748, 0.7526, 0.0879], ["As", 0.1176, 0.3812, 0.0431], ["As", 0.3869, 0.1561, 0.0437], ["As", 0.1409, 0.8933, 0.0477], ["As", 0.3702, 0.6191, 0.0414], ["As", 0.646, 0.3901, 0.0457], ["As", 0.8568, 0.1147, 0.044], ["As", 0.6131, 0.869, 0.0379], ["As", 0.8899, 0.6471, 0.0426], ["Ga", 0.9978, 0.2341, 0.0065], ["Ga", 0.2463, 0.0433, 0.0028], ["Ga", 0.0577, 0.7721, 0.9933], ["Ga", 0.2225, 0.5177, 0.9946], ["Ga", 0.541, 0.2723, 0.9958], ["Ga", 0.706, 0.0056, 0.9869], ["Ga", 0.5048, 0.7213, 0.9905], ["Ga", 0.7423, 0.5436, 0.9999], ["Hf", 0.9669, 0.612, 0.9278], ["O", 0.3653, 0.981, 0.7014], ["O", 0.3983, 0.2179, 0.9068], ["O", 0.5294, 0.0242, 0.5083], ["O", 0.9912, 0.763, 0.5698], ["Hf", 0.8706, 0.8803, 0.5426], ["O", 0.7148, 0.6673, 0.866], ["O", 0.1138, 0.6971, 0.7634], ["Al", 0.0611, 0.1027, 0.7527], ["O", 0.8677, 0.8936, 0.8834], ["Al", 0.3744, 0.2379, 0.8504], ["O", 0.9739, 0.6862, 0.8709], ["Hf", 0.4831, 0.059, 0.921], ["O", 0.1765, 0.3724, 0.7886], ["O", 0.784, 0.8139, 0.496], ["O", 0.1395, 0.5602, 0.8237], ["O", 0.7682, 0.3174, 0.7875], ["O", 0.0156, 0.1054, 0.8062], ["O", 0.0406, 0.0139, 0.5814], ["O", 0.8595, 0.3781, 0.4777], ["Hf", 0.4485, 0.8985, 0.54], ["Hf", 0.2785, 0.8602, 0.9127], ["Al", 0.3505, 0.6124, 0.9125], ["Hf", 0.8759, 0.3492, 0.8942], ["O", 0.2686, 0.9156, 0.5529], ["O", 0.6452, 0.6137, 0.4748], ["O", 0.3118, 0.3797, 0.8658], ["O", 0.2418, 0.6977, 0.517], ["O", 0.223, 0.6264, 0.6009], ["O", 0.3191, 0.4224, 0.5958], ["O", 0.3343, 0.9891, 0.9576], ["O", 0.0332, 0.4594, 0.9033], ["O", 0.7134, 0.5109, 0.7263], ["O", 0.1046, 0.6206, 0.9719], ["O", 0.6248, 0.8993, 0.6912], ["Hf", 0.8593, 0.2313, 0.6936], ["O", 0.6981, 0.9495, 0.8406], ["O", 0.1575, 0.9526, 0.7657], ["Hf", 0.129, 0.0654, 0.8475], ["O", 0.1772, 0.4427, 0.5282], ["Hf", 0.8022, 0.3558, 0.5458], ["O", 0.5312, 0.6677, 0.7241], ["O", 0.1161, 0.8662, 0.9445], ["O", 0.9674, 0.5938, 0.652], ["O", 0.9616, 0.8294, 0.8051], ["O", 0.2964, 0.4864, 0.942], ["Al", 0.5533, 0.2117, 0.7339], ["O", 0.2883, 0.3199, 0.6774], ["O", 0.3721, 0.087, 0.6207], ["O", 0.4049, 0.5299, 0.6612], ["O", 0.9701, 0.4798, 0.7566], ["Hf", 0.8012, 0.8007, 0.8354], ["O", 0.5941, 0.424, 0.647], ["O", 0.1338, 0.2277, 0.8826], ["O", 0.4868, 0.8816, 0.602], ["O", 0.6282, 0.9512, 0.9325], ["O", 0.0325, 0.0403, 0.903], ["Hf", 0.1077, 0.7339, 0.8338], ["O", 0.5005, 0.1636, 0.6783], ["O", 0.8673, 0.4818, 0.581], ["O", 0.6556, 0.4545, 0.5377], ["O", 0.9235, 0.7709, 0.9558], ["Hf", 0.5157, 0.3205, 0.5216], ["O", 0.521, 0.3764, 0.9521], ["O", 0.3666, 0.8892, 0.4748], ["O", 0.5074, 0.3066, 0.5849], ["Hf", 0.8673, 0.7344, 0.6268], ["O", 0.8365, 0.0632, 0.5483], ["Hf", 0.5116, 0.9764, 0.653], ["Al", 0.9525, 0.4576, 0.6256], ["Al", 0.918, 0.3439, 0.7835], ["O", 0.7561, 0.2485, 0.5959], ["O", 0.151, 0.0989, 0.6519], ["Al", 0.6112, 0.969, 0.7936], ["O", 0.7512, 0.6768, 0.6681], ["O", 0.4384, 0.4787, 0.501], ["O", 0.8922, 0.1216, 0.6455], ["Hf", 0.3081, 0.5436, 0.5454], ["Hf", 0.6275, 0.6344, 0.544], ["O", 0.4796, 0.3698, 0.7364], ["Hf", 0.3276, 0.0166, 0.7666], ["Hf", 0.6754, 0.759, 0.7211], ["O", 0.2473, 0.6933, 0.8829], ["O", 0.8183, 0.508, 0.9383], ["O", 0.8655, 0.715, 0.7395], ["O", 0.4632, 0.9355, 0.7875], ["Hf", 0.2376, 0.4843, 0.6517], ["O", 0.9864, 0.9565, 0.5001], ["O", 0.6273, 0.6236, 0.9659], ["O", 0.4004, 0.9499, 0.8824], ["O", 0.1742, 0.1914, 0.56], ["Hf", 0.6474, 0.5473, 0.9037], ["Al", 0.1234, 0.3406, 0.5649], ["O", 0.6711, 0.2502, 0.5021], ["O", 0.7087, 0.3988, 0.8748], ["Hf", 0.1395, 0.3999, 0.8541], ["Al", 0.791, 0.0801, 0.6028], ["Hf", 0.2215, 0.046, 0.5938], ["O", 0.4736, 0.5337, 0.8929], ["O", 0.976, 0.8164, 0.6751], ["Al", 0.0673, 0.1704, 0.929], ["O", 0.1161, 0.1336, 0.4761], ["O", 0.0944, 0.401, 0.6168], ["Al", 0.9619, 0.9131, 0.9293], ["Al", 0.4688, 0.4584, 0.6134], ["O", 0.5988, 0.1342, 0.9733], ["O", 0.5178, 0.7524, 0.5221], ["O", 0.6989, 0.8395, 0.7778], ["O", 0.2069, 0.4936, 0.7191], ["Hf", 0.7509, 0.0323, 0.8948], ["O", 0.9648, 0.2385, 0.7433], ["O", 0.6439, 0.0692, 0.6216], ["O", 0.9836, 0.0089, 0.7162], ["O", 0.9515, 0.2639, 0.9469], ["O", 0.4847, 0.576, 0.5774], ["Hf", 0.6088, 0.2466, 0.6342], ["O", 0.9638, 0.3582, 0.8369], ["O", 0.1945, 0.1698, 0.7344], ["O", 0.3735, 0.2482, 0.497], ["O", 0.8463, 0.0096, 0.953], ["O", 0.3993, 0.1761, 0.7469], ["O", 0.4969, 0.291, 0.8231], ["O", 0.7548, 0.7263, 0.575], ["O", 0.6886, 0.2427, 0.6988], ["Hf", 0.6614, 0.2477, 0.8307], ["Hf", 0.2922, 0.3311, 0.7432], ["O", 0.2892, 0.1267, 0.8234], ["Hf", 0.0143, 0.119, 0.533], ["O", 0.5984, 0.1247, 0.8758], ["Al", 0.1212, 0.5309, 0.7665], ["Hf", 0.5482, 0.5043, 0.7046], ["Hf", 0.165, 0.7761, 0.5765], ["O", 0.85, 0.9173, 0.6129], ["O", 0.9764, 0.2886, 0.5469], ["Hf", 0.8687, 0.5577, 0.7097], ["Hf", 0.0104, 0.9763, 0.6501], ["Al", 0.4028, 0.3826, 0.9161], ["O", 0.6259, 0.122, 0.7765], ["O", 0.1734, 0.8918, 0.8565], ["O", 0.127, 0.1438, 0.9798], ["O", 0.3973, 0.7359, 0.9438], ["O", 0.1636, 0.8839, 0.6265], ["O", 0.8877, 0.3894, 0.671], ["Hf", 0.01, 0.8302, 0.7424], ["O", 0.8146, 0.1929, 0.8741], ["Hf", 0.3081, 0.14, 0.6798]]}, "structure_after_r2scan": {"lattice_angstrom": [[11.336, 0.0, 0.0], [0.0, 11.336, 0.0], [0.0, 0.0, 31.274]], "sites_fractional": [["Ga", 0.0305, 0.0048, 0.4458], ["Ga", 0.2528, 0.2151, 0.4611], ["Ga", 0.9659, 0.4554, 0.446], ["Ga", 0.2759, 0.754, 0.463], ["Ga", 0.4825, 0.983, 0.4549], ["Ga", 0.7541, 0.2628, 0.4511], ["Ga", 0.5191, 0.5211, 0.4515], ["Ga", 0.7282, 0.7297, 0.451], ["As", 0.1354, 0.3632, 0.4138], ["As", 0.3743, 0.1168, 0.4074], ["As", 0.1373, 0.8573, 0.4089], ["As", 0.375, 0.6266, 0.4099], ["As", 0.6197, 0.3736, 0.4065], ["As", 0.8743, 0.1205, 0.4099], ["As", 0.621, 0.8726, 0.4086], ["As", 0.8756, 0.621, 0.4088], ["Ga", 0.0011, 0.2488, 0.364], ["Ga", 0.2499, 0.9943, 0.3623], ["Ga", 0.0007, 0.7476, 0.3628], ["Ga", 0.248, 0.4981, 0.3647], ["Ga", 0.4955, 0.2457, 0.3622], ["Ga", 0.7476, 0.9971, 0.3632], ["Ga", 0.4981, 0.7508, 0.3625], ["Ga", 0.7485, 0.4985, 0.3619], ["As", 0.125, 0.125, 0.3172], ["As", 0.375, 0.375, 0.3172], ["As", 0.125, 0.625, 0.3172], ["As", 0.375, 0.875, 0.3172], ["As", 0.625, 0.125, 0.3172], ["As", 0.875, 0.375, 0.3172], ["As", 0.625, 0.625, 0.3172], ["As", 0.875, 0.875, 0.3172], ["Ga", 0.0, 0.0, 0.2719], ["Ga", 0.25, 0.25, 0.2719], ["Ga", 0.0, 0.5, 0.2719], ["Ga", 0.25, 0.75, 0.2719], ["Ga", 0.5, 0.0, 0.2719], ["Ga", 0.75, 0.25, 0.2719], ["Ga", 0.5, 0.5, 0.2719], ["Ga", 0.75, 0.75, 0.2719], ["As", 0.125, 0.375, 0.2266], ["As", 0.375, 0.125, 0.2266], ["As", 0.125, 0.875, 0.2266], ["As", 0.375, 0.625, 0.2266], ["As", 0.625, 0.375, 0.2266], ["As", 0.875, 0.125, 0.2266], ["As", 0.625, 0.875, 0.2266], ["As", 0.875, 0.625, 0.2266], ["Ga", 0.0, 0.25, 0.1812], ["Ga", 0.25, 0.0, 0.1812], ["Ga", 0.0, 0.75, 0.1812], ["Ga", 0.25, 0.5, 0.1812], ["Ga", 0.5, 0.25, 0.1812], ["Ga", 0.75, 0.0, 0.1812], ["Ga", 0.5, 0.75, 0.1812], ["Ga", 0.75, 0.5, 0.1812], ["As", 0.125, 0.125, 0.1359], ["As", 0.375, 0.375, 0.1359], ["As", 0.125, 0.625, 0.1359], ["As", 0.375, 0.875, 0.1359], ["As", 0.625, 0.125, 0.1359], ["As", 0.875, 0.375, 0.1359], ["As", 0.625, 0.625, 0.1359], ["As", 0.875, 0.875, 0.1359], ["Ga", 0.9934, 0.0035, 0.0906], ["Ga", 0.2482, 0.2554, 0.09], ["Ga", 0.9919, 0.5059, 0.0898], ["Ga", 0.2538, 0.7496, 0.0904], ["Ga", 0.4952, 0.0043, 0.0869], ["Ga", 0.7543, 0.2499, 0.0912], ["Ga", 0.4989, 0.4997, 0.0894], ["Ga", 0.7459, 0.754, 0.0884], ["As", 0.115, 0.3775, 0.0439], ["As", 0.3866, 0.1551, 0.0437], ["As", 0.1373, 0.8903, 0.0481], ["As", 0.3672, 0.6169, 0.0421], ["As", 0.6463, 0.3915, 0.0459], ["As", 0.8544, 0.1118, 0.0447], ["As", 0.6105, 0.8664, 0.0389], ["As", 0.8881, 0.647, 0.0441], ["Ga", 0.9956, 0.2301, 0.007], ["Ga", 0.2436, 0.039, 0.0044], ["Ga", 0.049, 0.7638, 0.9954], ["Ga", 0.2198, 0.513, 0.9959], ["Ga", 0.5428, 0.2703, 0.9962], ["Ga", 0.706, 0.0024, 0.9886], ["Ga", 0.5027, 0.7167, 0.9912], ["Ga", 0.7451, 0.5428, 0.9996], ["Hf", 0.9656, 0.6048, 0.9282], ["O", 0.3655, 0.9685, 0.7025], ["O", 0.3959, 0.2112, 0.9095], ["O", 0.5305, 0.0112, 0.5103], ["O", 0.9906, 0.7449, 0.57], ["Hf", 0.8788, 0.8696, 0.5419], ["O", 0.7154, 0.6587, 0.8684], ["O", 0.1129, 0.6852, 0.7621], ["Al", 0.0615, 0.0871, 0.7536], ["O", 0.8679, 0.8881, 0.8837], ["Al", 0.3705, 0.2292, 0.8528], ["O", 0.9732, 0.6805, 0.8714], ["Hf", 0.4793, 0.0508, 0.9235], ["O", 0.1796, 0.364, 0.7891], ["O", 0.7825, 0.8009, 0.4983], ["O", 0.1362, 0.552, 0.8237], ["O", 0.7658, 0.3086, 0.7906], ["O", 0.0145, 0.0932, 0.807], ["O", 0.0415, 0.9943, 0.5803], ["O", 0.8617, 0.3703, 0.4783], ["Hf", 0.4499, 0.8821, 0.5405], ["Hf", 0.2739, 0.8523, 0.9147], ["Al", 0.3476, 0.6054, 0.9136], ["Hf", 0.8746, 0.3382, 0.8941], ["O", 0.272, 0.8956, 0.5546], ["O", 0.6469, 0.6023, 0.4749], ["O", 0.309, 0.3721, 0.868], ["O", 0.24, 0.6811, 0.5167], ["O", 0.2254, 0.6111, 0.6014], ["O", 0.3209, 0.4068, 0.5963], ["O", 0.3325, 0.9805, 0.9603], ["O", 0.0305, 0.4527, 0.9031], ["O", 0.7188, 0.4805, 0.7245], ["O", 0.1002, 0.613, 0.9735], ["O", 0.6249, 0.8891, 0.6923], ["Hf", 0.8623, 0.2124, 0.6934], ["O", 0.69, 0.934, 0.8436], ["O", 0.1573, 0.942, 0.7675], ["Hf", 0.128, 0.0562, 0.8485], ["O", 0.1833, 0.4243, 0.5281], ["Hf", 0.806, 0.3408, 0.5457], ["O", 0.5413, 0.6511, 0.7272], ["O", 0.1131, 0.8585, 0.9477], ["O", 0.9659, 0.5775, 0.6518], ["O", 0.9597, 0.8172, 0.8049], ["O", 0.2969, 0.4796, 0.9443], ["Al", 0.5543, 0.1977, 0.7337], ["O", 0.2885, 0.3057, 0.6779], ["O", 0.3716, 0.0699, 0.6213], ["O", 0.4078, 0.5144, 0.6619], ["O", 0.9701, 0.4661, 0.7571], ["Hf", 0.8009, 0.791, 0.837], ["O", 0.5959, 0.4077, 0.6473], ["O", 0.132, 0.2199, 0.8831], ["O", 0.4892, 0.865, 0.6027], ["O", 0.6242, 0.9439, 0.9358], ["O", 0.0352, 0.0319, 0.905], ["Hf", 0.1064, 0.726, 0.8338], ["O", 0.5016, 0.1496, 0.6781], ["O", 0.8681, 0.4651, 0.5818], ["O", 0.6574, 0.4377, 0.5381], ["O", 0.9195, 0.7629, 0.9558], ["Hf", 0.5198, 0.3044, 0.5218], ["O", 0.5251, 0.3728, 0.9518], ["O", 0.3658, 0.8808, 0.4757], ["O", 0.5098, 0.2907, 0.5853], ["Hf", 0.8631, 0.7151, 0.6254], ["O", 0.8414, 0.0523, 0.5479], ["Hf", 0.5122, 0.9628, 0.6528], ["Al", 0.9554, 0.4404, 0.6258], ["Al", 0.915, 0.3309, 0.7839], ["O", 0.7583, 0.2322, 0.5958], ["O", 0.151, 0.0795, 0.6522], ["Al", 0.6103, 0.9575, 0.7952], ["O", 0.7513, 0.6617, 0.6697], ["O", 0.4417, 0.4638, 0.5008], ["O", 0.8924, 0.103, 0.6449], ["Hf", 0.3122, 0.5284, 0.545], ["Hf", 0.6255, 0.6164, 0.5432], ["O", 0.4824, 0.3561, 0.7369], ["Hf", 0.328, 0.0049, 0.7673], ["Hf", 0.6792, 0.7501, 0.722], ["O", 0.2424, 0.6847, 0.8845], ["O", 0.8163, 0.5041, 0.9413], ["O", 0.8631, 0.6988, 0.7403], ["O", 0.4624, 0.9232, 0.789], ["Hf", 0.2399, 0.4707, 0.6521], ["O", 0.9919, 0.9431, 0.4993], ["O", 0.6246, 0.6198, 0.9675], ["O", 0.3957, 0.9436, 0.8847], ["O", 0.1755, 0.1737, 0.5614], ["Hf", 0.6448, 0.5392, 0.9055], ["Al", 0.129, 0.3246, 0.5654], ["O", 0.6751, 0.2351, 0.5018], ["O", 0.7082, 0.3902, 0.8771], ["Hf", 0.1377, 0.3925, 0.8543], ["Al", 0.7915, 0.0651, 0.6019], ["Hf", 0.2214, 0.0263, 0.5946], ["O", 0.4712, 0.5281, 0.894], ["O", 0.9701, 0.8008, 0.675], ["Al", 0.0672, 0.1639, 0.9299], ["O", 0.1176, 0.125, 0.4761], ["O", 0.0977, 0.3863, 0.6168], ["Al", 0.9609, 0.9056, 0.9302], ["Al", 0.4702, 0.4412, 0.614], ["O", 0.5983, 0.1296, 0.9756], ["O", 0.5084, 0.7318, 0.5226], ["O", 0.7025, 0.8323, 0.7786], ["O", 0.2074, 0.4815, 0.7191], ["Hf", 0.7463, 0.0215, 0.8963], ["O", 0.9617, 0.2232, 0.7445], ["O", 0.645, 0.0534, 0.6215], ["O", 0.9848, 0.9952, 0.716], ["O", 0.9507, 0.258, 0.9478], ["O", 0.4853, 0.5572, 0.5777], ["Hf", 0.6119, 0.2317, 0.6341], ["O", 0.9639, 0.3453, 0.837], ["O", 0.1943, 0.1571, 0.7351], ["O", 0.3751, 0.2351, 0.4981], ["O", 0.845, 0.002, 0.954], ["O", 0.3998, 0.1634, 0.7469], ["O", 0.493, 0.2828, 0.8257], ["O", 0.7484, 0.7015, 0.5766], ["O", 0.692, 0.2239, 0.6994], ["Hf", 0.6569, 0.2388, 0.8327], ["Hf", 0.2932, 0.3176, 0.7435], ["O", 0.2879, 0.1184, 0.8247], ["Hf", 0.0181, 0.1065, 0.5328], ["O", 0.5953, 0.1155, 0.878], ["Al", 0.1216, 0.519, 0.7665], ["Hf", 0.5525, 0.4895, 0.705], ["Hf", 0.1649, 0.7572, 0.5762], ["O", 0.8486, 0.9003, 0.6111], ["O", 0.9806, 0.275, 0.5473], ["Hf", 0.8692, 0.5413, 0.7093], ["Hf", 0.0088, 0.9581, 0.6495], ["Al", 0.4027, 0.3771, 0.9173], ["O", 0.6233, 0.1109, 0.7782], ["O", 0.1694, 0.8827, 0.8585], ["O", 0.125, 0.1404, 0.9815], ["O", 0.3919, 0.7288, 0.9454], ["O", 0.1616, 0.8646, 0.6266], ["O", 0.8934, 0.3698, 0.671], ["Hf", 0.0066, 0.8147, 0.7422], ["O", 0.812, 0.1819, 0.8756], ["Hf", 0.3074, 0.1259, 0.6798]]}, "definitions": "The barrier for holes is the channel's valence edge less the insulator's, and that for electrons is the insulator's conduction edge less the channel's. By our own rule, the glass's valence edge passes over one filled level for every 20 anions, which in oxides usually puts it 0.2 to 0.7 eV under the highest, and with nitrogen can put it further. Its conduction edge passes over up to as many empty levels that are spread over fewer than ten atoms.", "run_times": ["r²SCAN and HSE06 on the channel's crystal in our DFT code (8 atoms): 46 s on 16 vCPUs (Intel Xeon).", "melt, quench and vibrations of the glass with PET-MAD, 6 runs (114 atoms): 2,317 to 2,909 s each on 4 vCPUs (AMD EPYC).", "r²SCAN relaxation of the glass in our DFT code, 6 runs (114 atoms): 196 to 564 s each on 16 vCPUs (AMD EPYC, Intel Xeon).", "levels of the glass in our DFT code, once with HSE06 and twice with dielectric-dependent PBE0, 6 runs (114 atoms): 466 to 752 s each on 16 vCPUs (AMD EPYC).", "melt and quench of the insulator on the channel with PET-MAD, 10 runs (234 atoms): 671 to 1,952 s each on 16 vCPUs (AMD EPYC, Intel Xeon).", "r²SCAN relaxation of the stack in our DFT code, 10 runs (234 atoms): 262 to 529 s each on 16 vCPUs (AMD EPYC, Intel Xeon)."]}